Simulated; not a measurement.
{"formula": "Ho2MgSe4", "space_group": "Fd-3m", "property": "effective masses", "method": {"name": "r²SCAN+rVV10 without spin–orbit coupling or phonons, as the bare bands' conductivity masses, averaged over each edge's carriers at 300 K", "program": "Our DFT code and BoltzTraP2 26.3.1", "known_error": "We have no test with 4f electrons in the core, and in our tests against HSE06 with spin–orbit coupling, r²SCAN's mean masses were 8% off for the electrons of 12 semiconductors and 13% off for the holes of nine, which were mostly too light."}, "notes": ["The distance to the next band is the least at one k-point, among the states within 0.1 eV of the edge.", "Real 4f levels, which are left out, can lie within the gap, and then take the place of a band edge.", "Spin–orbit coupling splits a degenerate valence top, and in our tests on nine cubic crystals made the holes' density-of-states mass 1.8 times lighter.", "The remaining notes are on the crystal's structure and ground state.", "Ho is calculated as trivalent, with its 4f electrons held in the core, so their moment and levels are left out. Its PAW file is pslibrary's, regenerated with an added f projector that was set by agreement with VASP.", "The gap in r²SCAN+rVV10 is typically 20 to 30% too narrow, by our tests."], "caution": "The crystal's structure or ground state is in some doubt; see the notes after the results.", "structure": {"origin_choice": 2, "cell": {"a": 11.526}, "sites": [["Ho", "16c", 0, 0, 0], ["Mg", "8b", 0.375, 0.375, 0.375], ["Se", "32e", 0.2455, 0.2455, 0.2455]], "relaxed_in": "r²SCAN+rVV10", "starting_structure": "a calculated one from the Materials Project"}, "values": {"electron_mass_mₑ": 0.4, "electron_density_of_states_mass_mₑ": 0.38, "effective_density_of_conduction_states_at_300_K_per_cm3": 5.9e+18, "conduction_bottom_at": "Γ", "distance_to_the_next_conduction_band_eV": 0.51, "hole_mass_mₑ": 0.95, "hole_density_of_states_mass_mₑ": 2.2, "effective_density_of_valence_states_at_300_K_per_cm3": 8.2e+19, "valence_top_at": "Γ", "distance_to_the_next_valence_band_eV": 0.0}, "ground_state": {"method": "r²SCAN+rVV10", "program": "our DFT code", "energy_above_hull_meV_per_atom": 6, "magnetic_order_without_4f_moments": "none"}, "notes_on_the_results": {"notes": ["Three bands meet at the valence top.", "The remaining notes are on the crystal's structure and ground state.", "Learned potentials relaxed some other structures of this formula and put them higher, and DFT didn't calculate them, so one may still be lower."]}, "run_times": {"this_property": ["Our DFT code, r²SCAN+rVV10 single point with band energies (14 atoms, 3×3×3 k-mesh, bands at 10 k-points): 11 s on 4 vCPUs (AMD EPYC).", "Our DFT code, r²SCAN+rVV10 single point with band energies, 5 runs (14 atoms, 3×3×3 k-mesh): from 12 s (bands at 53 k-points) to 26 s (bands at 320 k-points) on 16 vCPUs (AMD EPYC), summing to 87 s.", "BoltzTraP2, band interpolation and Boltzmann transport (14 atoms, 4 bands, 185 irreducible k-points): 6 s on 4 vCPUs (AMD EPYC).", "Together these used 24 vCPU-minutes."]}}